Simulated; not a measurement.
{"formula": "C18H16CdN14O2", "space_group": "P-1", "property": "relaxed structure and formation energy", "method": {"name": "r²SCAN+rVV10", "program": "dft", "known_error": "On molecular and organic crystals with hydrogen in our tests, none with a Hubbard U, it put 14 formation energies 0.1 eV per atom below their measured enthalpies, and made volumes 5% too small, on average. Its competing phases and elements may have used any of our builds. Put on one zero, their energies agreed within 0.13 meV per atom in nine of ten, but about one magnetic run in fifty ended in another state."}, "notes": ["The hull is built from a list of measured and predicted phases of these elements, in the same method. Most of those were relaxed by a learned potential and then loosely by DFT, which in a few left the potential's cell as it was.", "The formation energy leaves out zero-point energy, which matters with so much hydrogen.", "An organic compound can lie far above the hull and still keep, since its bonds change only over high barriers.", "The groups are judged by their atoms' distances, and leave out bonds to metals.", "A label such as C1 counts that element's sites, in the structure's order.", "The formation energy is relative to hcp Cd, graphite, O₂ molecules, N₂ molecules and H₂ molecules.", "Our list of phases has no other structure of this formula, so none was compared.", "The gap in r²SCAN+rVV10 is typically 20 to 30% too narrow, by our tests."], "values": {"formation_energy_eV_per_atom": -0.039, "energy_above_hull_meV_per_atom": 238, "cohesive_energy_eV_per_atom": 4.95, "band_gap_eV": 3.55, "gap_is_direct": false, "least_direct_gap_eV": 3.6, "density_g_per_cm3": 1.98, "volume_Å3_per_atom": 9.43, "magnetic_order": "none", "covalent_groups_of_non_metals_per_formula_unit": {"C9H6N7": 2, "H2O": 2}, "dimensions_of_bonding": 1, "is_polar": false, "nearest_neighbours_Å": {"O–H": 0.98, "C–H": 1.08, "N–N": 1.3, "C–N": 1.31, "C–C": 1.38, "Cd–N": 2.3}, "neighbours": {"Cd": "4 N (2 at 2.30 and 2 at 2.36 Å) and 2 O at 2.40 Å [CdN₄O₂ octahedron, angles 84 to 96°]", "C1 and C2": "1 H at 1.08 Å and 2 N at 1.31 to 1.37 Å (N–C–N 109 to 110°)", "C3, C5, C6 and C9": "1 H at 1.08 Å and 2 C at 1.38 to 1.40 Å (C–C–C 119 to 121°)", "C4": "2 C at 1.39 Å and 1 N at 1.42 Å", "C7": "2 N at 1.34 Å and 1 C at 1.46 Å", "C8": "3 C (1 at 1.39, 1 at 1.40 and 1 at 1.46 Å)", "O": "2 H at 0.98 and 0.99 Å (105° apart) and 1 Cd at 2.40 Å", "N1 and N5": "1 C at 1.31 to 1.34 Å, 1 N at 1.34 to 1.37 Å (C–N–N 106 to 109°) and 1 Cd at 2.30 to 2.36 Å", "N2 and N7": "1 C at 1.31 to 1.34 Å and 1 N at 1.34 to 1.37 Å (C–N–N 105 to 107°)", "N3 and N6": "2 N at 1.30 to 1.34 Å (109 to 110° apart)", "N4": "3 C (1 at 1.36, 1 at 1.37 and 1 at 1.42 Å)", "H1, H2, H3, H6, H7 and H8": "1 C at 1.08 Å", "H4 and H5": "1 O at 0.98 to 0.99 Å, facing 1 N at 1.84 to 1.87 Å (O–H···N 174 to 176°)"}, "lowest_mixture_of_other_formulas": [{"formula": "C3H6N6", "space_group": "P2_1/c", "share_of_atoms": 0.637, "formation_energy_eV_per_atom": -0.23}, {"formula": "C", "share_of_atoms": 0.216}, {"formula": "NH4CH2O2N", "space_group": "Ibam", "share_of_atoms": 0.108, "formation_energy_eV_per_atom": -0.731, "structure_is_from": "the Materials Project"}, {"formula": "CdO", "space_group": "Fm-3m", "share_of_atoms": 0.039, "formation_energy_eV_per_atom": -1.313, "structure_is_from": "the Materials Project"}], "energy_above_that_mixture_meV_per_atom": 238}, "structure": {"cell": {"a": 7.57, "b": 7.835, "c": 8.785, "alpha": 99.75, "beta": 94.99, "gamma": 108.7}, "sites": [["Cd", "1a", 0, 0, 0], ["C", "2i", 0.1252, 0.3573, 0.2963], ["C", "2i", 0.152, 0.2307, 0.4937], ["C", "2i", 0.2632, 0.7318, 0.5141], ["C", "2i", 0.2864, 0.5732, 0.5499], ["C", "2i", 0.3639, 0.901, 0.6111], ["C", "2i", 0.4095, 0.5831, 0.681], ["C", "2i", 0.397, 0.9081, 0.1597], ["C", "2i", 0.4891, 0.9138, 0.7427], ["C", "2i", 0.5089, 0.7527, 0.7767], ["O", "2i", 0.2019, 0.2476, 0.9003], ["N", "2i", 0.0594, 0.1779, 0.2473], ["N", "2i", 0.0759, 0.0969, 0.3718], ["N", "2i", 0.1722, 0.6951, 0.0025], ["N", "2i", 0.1878, 0.398, 0.4522], ["N", "2i", 0.234, 0.8749, 0.0664], ["N", "2i", 0.2927, 0.6227, 0.0533], ["N", "2i", 0.4364, 0.7525, 0.153], ["H", "2i", 0.1329, 0.4565, 0.2235], ["H", "2i", 0.1719, 0.2142, 0.6129], ["H", "2i", 0.1683, 0.7253, 0.4118], ["H", "2i", 0.2277, 0.3755, 0.9556], ["H", "2i", 0.3251, 0.2445, 0.8747], ["H", "2i", 0.3476, 1.0244, 0.5823], ["H", "2i", 0.4304, 0.4602, 0.7077], ["H", "2i", 0.3964, 0.24, 0.1212]], "relaxed_in": "r²SCAN+rVV10", "before_relaxation": {"source": "a measured one from the Crystallography Open Database", "space_group": "P-1", "cell": {"a": 7.655, "b": 7.859, "c": 9.076, "alpha": 98.93, "beta": 98.07, "gamma": 108.35}, "sites": [["Cd", "1a", 0, 0, 0], ["C", "2i", 0.1252, 0.3505, 0.2915], ["C", "2i", 0.148, 0.224, 0.4827], ["C", "2i", 0.2609, 0.7237, 0.506], ["C", "2i", 0.282, 0.5665, 0.5435], ["C", "2i", 0.3603, 0.8915, 0.6026], ["C", "2i", 0.4011, 0.5761, 0.6768], ["C", "2i", 0.4042, 0.916, 0.1654], ["C", "2i", 0.4818, 0.9047, 0.7364], ["C", "2i", 0.4982, 0.7444, 0.7721], ["O", "2i", 0.1967, 0.2477, 0.909], ["N", "2i", 0.0598, 0.1732, 0.2412], ["N", "2i", 0.0739, 0.0908, 0.3642], ["N", "2i", 0.1788, 0.7009, 0.0089], ["N", "2i", 0.1853, 0.3907, 0.4444], ["N", "2i", 0.239, 0.8816, 0.0725], ["N", "2i", 0.3029, 0.6318, 0.0608], ["N", "2i", 0.4485, 0.7641, 0.1607], ["H", "2i", 0.1299, 0.4366, 0.2312], ["H", "2i", 0.1727, 0.2076, 0.5818], ["H", "2i", 0.1804, 0.7166, 0.4166], ["H", "2i", 0.2169, 0.3605, 0.9436], ["H", "2i", 0.2944, 0.2382, 0.8794], ["H", "2i", 0.3457, 0.9973, 0.5778], ["H", "2i", 0.4152, 0.4701, 0.7016], ["H", "2i", 0.4234, 0.2493, 0.1375]]}}, "measured": ["Measured at an unlisted temperature: a = 7.655 Å, b = 7.859 Å, c = 9.076 Å, α = 98.93°, β = 98.07° and γ = 108.35° (Lysenko, Acta Crystallographica C, 2012; COD 2018628). The relaxed volume is 4.1% smaller. In the measured cell, the relaxed fractional coordinates put every atom but H within 0.12 Å of its measured place, and every H within 0.28 Å. A measured place of H is often rough, above all where it was found with X-rays, which hardly see H and put it too near the atom that it is bonded to."], "notes_on_the_results": {"notes": ["DFT reaches this structure both by itself and after a learned potential has taken the relaxation's first steps. No distortion of lower symmetry was looked for, except any that an order of spins or orbitals brings, so the crystal may be unstable against one.", "The strongest bonds, judged by their lengths, form chains, and the shortest contact between those is N–H at 1.84 Å. Between atoms other than H it is O–N at 2.82 Å.", "No moments survive from a start with parallel spins.", "The band gap is indirect, from the zone-boundary point k = (0, 0.5, −0.5) to the zone-boundary point k = (0, 0, 0.5). The least direct gap lies at a point near k = (0.3, 0.09, 0.41). Here k is in the reciprocal axes of the conventional cell."]}, "run_times": {"relaxation_and_ground_state": ["The learned potential PET-MAD, first guess at the structure, which DFT may not use (51 atoms): 41 s on 4 vCPUs (AMD EPYC).", "r²SCAN+rVV10 single point, 2 runs (51 atoms, 18 k-points, spin-polarised): 11 to 12 s each on 16 vCPUs (AMD EPYC).", "r²SCAN+rVV10 relaxation, 5 runs (51 atoms): from 11 s (3×3×3 k-mesh, 2 steps) to 29 s (18 k-points, 11 steps) on 16 vCPUs (AMD EPYC), summing to 1.8 min.", "r²SCAN+rVV10 single point with band energies, 3 runs (51 atoms, 3×3×3 k-mesh): from 12 s (bands at 53 k-points) to 23 s (bands at 106 k-points) on 16 vCPUs (AMD EPYC), summing to 47 s.", "Together these used 50 vCPU-minutes."]}}